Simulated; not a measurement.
{"formula": "Sr2CaO3", "space_group": "P-3m1", "property": "point defect", "of": {"defect": "Fe on Ca's site"}, "method": {"name": "r²SCAN supercell at one k-point, searched from several starting structures in PBEsol, relaxed in VASP, given its energies by single points in our DFT code, corrected for its size, and set against HSE06's band edges", "program": "VASP 6.6.1 for the supercells' structures, with our DFT code for their energies, our DFT code for the band edges and the permittivity, and pydefect 0.10.1 for the correction", "known_error": "Twenty-nine levels of Ti to Cu, nearly all in tetrahedral semiconductors, were 0.2 eV from measured ones on average, but both in gaps of over 3.5 eV were 0.8 too high; formation energies were 0.5 eV off for Schottky and Frenkel pairs, nearly all in halides, and a like calculation of neutral oxygen vacancies was 0.8 eV off. All those tests but the oxygen vacancies' had VASP's energies for the supercells, and not our DFT code's. The cells weren't relaxed again in our DFT code, which would usually change the energies only slightly. A capture's relaxation and emission peak are more sensitive to that."}, "notes": ["Charges from +4 to −2 were calculated, in a supercell of 54 atoms whose images lie 10.7 Å apart. There, at one mean-value k-point, away from Γ, VASP relaxed 38 defect structures with PBEsol, and then, with r²SCAN, the best at each charge that the defect held. A relaxation stops, often at its first step in the second functional, once it is predicted to gain under 4 meV more in the first or 8 meV in the second, and that gain is counted. One that runs out of steps may have up to 50 meV left. The size correction (after Kumagai and Oba) uses a static permittivity of 16.2 to 16.4 by axis.", "The remaining notes are on the crystal's structure and ground state.", "The gap in r²SCAN is typically 20 to 30% too narrow, by our tests."], "caution": "Some of these results are doubtful; see the notes after them.", "structure": {"cell": {"a": 3.561, "c": 8.746}, "sites": [["Sr", "2d", "1/3", "2/3", 0.327], ["Ca", "1a", 0, 0, 0], ["O", "1b", 0, 0, 0.5], ["O", "2d", "1/3", "2/3", 0.8459]], "relaxed_in": "r²SCAN", "starting_structure": "a calculated one from the Open Quantum Materials Database"}, "values": {"host_band_gap_eV": 4.87, "stable_charges": [3, 2, 1, 0, -1], "transition_levels": [{"charges": "+3/+2", "above_valence_band_eV": 0.36, "below_conduction_band_eV": 4.51}, {"charges": "+2/+1", "above_valence_band_eV": 1.0, "below_conduction_band_eV": 3.87}, {"charges": "+1/0", "above_valence_band_eV": 2.72, "below_conduction_band_eV": 2.15}, {"charges": "0/-1", "above_valence_band_eV": 4.25, "below_conduction_band_eV": 0.62}], "formation_energy_with_fermi_level_at_valence_band_top_eV": {"+3": -2.4, "+2": -2.04, "+1": -1.04, "0": 1.68, "-1": 5.94}, "formation_energy_with_fermi_level_in_mid_gap_eV": 1.4, "growth_for_these_energies": {"favours_the_defect": "most", "chemical_potentials_from_elements_at_0_K_eV": {"Fe": 0.0, "Ca": -3.15}, "in_equilibrium_with": ["the phases into which the crystal would decompose, in its place", "elemental Fe", "solid CaO from the Materials Project", "solid SrO from the Materials Project", "solid Sr₃Fe₂O₆ from the Materials Project"]}, "unpaired_electrons": {"+3": 3, "+2": 4, "+1": 5, "0": 4, "-1": 3}, "capture_of_a_carrier": {"charge_before": 0, "captures": "hole", "zero_phonon_line_eV": 2.72, "relaxation_energy_eV": 1.16, "mean_phonon_energy_meV": 41, "huang_rhys_factor": 28.2, "classical_barrier_to_nonradiative_capture_eV": 0.52, "emission_peak_if_radiative_eV": 1.56, "emission_width_at_300_K_eV": 0.63}}, "ground_state": {"method": "r²SCAN", "program": "our DFT code", "energy_above_hull_meV_per_atom": 25, "magnetic_order": "none"}, "notes_on_the_results": {"notes": ["Aligned by the mean electrostatic potential, HSE06's valence-band top lies 0.74 eV below r²SCAN's, and its conduction-band bottom 0.32 eV above r²SCAN's, whose gap is 3.81 eV with the supercell's settings. Unless it is said below, a deep level stays put while those edges move, so its depth changes by that edge's shift.", "The formation energies and levels are from single points in our DFT code with r²SCAN, at the same k-point, on the structures that VASP relaxed: the perfect cell's and the defect's at charges of +4, +3, +2, +1, 0, −1 and −2. The elements' energies are our DFT code's too, as the chemical potentials are. The structures, the spins, the orbitals that decide which states count and the relaxation that follows a capture are VASP's. So are r²SCAN's own gap and band edges above, and the energy by which the perfect crystal traps a carrier, which therefore compares only roughly with the energies here.", "At a charge of 0, with four unpaired electrons and 92% of the atoms' spin on one Fe, it has 4 O at 2.06 to 2.43 Å, where Ca had 6 O at 2.46 Å (of which 2 O are now 2.68 Å away). At a charge of −1, with three unpaired electrons and 94% of the atoms' spin on one Fe, it has 4 O at 2.22 to 2.69 Å, where Ca had 6 O at 2.46 Å (of which 2 O are now 2.79 to 2.84 Å away), and lies 0.4 Å off the site. At a charge of +1, with five unpaired electrons and 84% of the atoms' spin on one Fe, it has 4 O at 1.98 to 2.04 Å, where Ca had 6 O at 2.46 Å (of which 2 O are now 2.89 Å away), and lies 0.4 Å off the site. At a charge of +2, with four unpaired electrons and 87% of the atoms' spin on one Fe, it has 5 O at 1.91 to 2.43 Å, where Ca had 6 O at 2.46 Å (of which 1 O is now 2.66 Å away). At a charge of +3, with three unpaired electrons and 85% of the atoms' spin on one Fe, it has 5 O at 1.83 to 1.92 Å, where Ca had 6 O at 2.46 Å (of which 1 O is now 2.89 Å away), and lies 0.3 Å off the site.", "These energies put the crystal 25 meV per atom above its competing phases of other formulas, which is within the functional's error, so it is taken as level with them, which narrows the chemical potentials' range or fixes them.", "At a charge of 0 the defect can capture a hole from the valence-band top, which frees 2.72 eV. The atoms then move, by 3.0 amu^½ Å in mass-weighted distance, and give 1.16 eV to phonons, so the emission peaks at 1.56 eV. Of that relaxation, 0.44 eV is the correction for the cell's size, mostly for the ions' polarisation beyond it. The motion and its forces are only those within the cell. By the forces that set off that motion, the phonons' mean energy is 41 meV, and so the Huang–Rhys factor is 28. That makes the band 0.51 eV wide at half its height in the cold, and 0.63 eV at 300 K. The two states' parabolas cross 0.52 eV up, which is the classical barrier to capture without light. Any error in HSE06's gap passes into these energies. Stiff modes rule the phonons' mean energy, so the Huang–Rhys factor is a lower bound. This isn't the light of a transition within Fe's own d or f shells, which wasn't calculated. The hole is taken from its band's edge, though by this method it first traps itself in this crystal, by 0.35 eV, which would lower the zero-phonon line by as much. In our tests in GaN, this method's emission peaks were 0.15 to 0.9 eV too low.", "At a charge of +4 and −2 at least one starting structure didn't settle, or rearranged the whole cell, and is left out. Where Fe has a partly filled d or f shell, its levels are less sure, since r²SCAN misplaces such a shell.", "These numbers aren't settled, and are only for information. With the Fermi level at the valence-band top, the formation energy came out at 11.44 eV at a charge of −2.", "With the Fermi level at the valence-band top, the formation energy is −0.48 eV at a charge of +4. By these runs that charge is never stable, and in a larger cell the defect may not keep it.", "O₂ is taken as no richer than at 1000 K and 1 bar, and all else is at 0 K. With the Fermi level less than 1.04 eV above the valence-band top its energy is below zero, so it would form until it had pushed the Fermi level back.", "The level (+3/+2) lies inside r²SCAN's own valence band, and would leave the gap if it moved with that edge to HSE06's. By this method, the last hole at a charge of +3 is bound hardly more deeply, if at all, than one that traps itself in the perfect crystal, which gains 0.35 eV with its self-interaction avoided. So it may belong or pass to the host, and that charge may not be stable. An electron that might trap itself beside it wasn't sought. Only the nearest neighbours are listed, so longer bonds may be left out. HSE06 often makes so wide a gap too narrow, by a few tenths of an eV or, in the widest, by over 2 eV, so levels may lie further from one edge or both than is given, and one just inside the true gap may be missed. The edges' error also passes into the formation energies of charged states, and of those with a shallow or localised carrier."]}, "run_times": {"this_property": ["Our DFT code, r²SCAN single point (6 atoms, 144 k-points): 5 s on 4 vCPUs (AMD EPYC).", "Our DFT code, HSE06 single point with band energies (6 atoms, 81 k-points, bands at 1 k-point): 13 s on 16 vCPUs (AMD EPYC).", "Our DFT code, r²SCAN single point with band energies (6 atoms, 243 k-points, bands at 4 k-points): 5 s on 4 vCPUs (AMD EPYC).", "Our DFT code, r²SCAN DFPT Γ-point phonons, permittivity and Born charges with their ground state (6 atoms, 144 k-points, further k-points of its own for the field's response): 26 s on 4 vCPUs (AMD EPYC).", "pydefect, finite-size charge corrections, 40 runs: 2 to 3 s each on 4 vCPUs (AMD EPYC), summing to 83 s.", "Our DFT code, r²SCAN single point, 8 runs (54 atoms, 1 k-point): from 16 s to 72 s (spin-polarised, charged cell) on 4 vCPUs (Intel Xeon), summing to 4.3 min.", "Its runs, timed or not, include those on the perfect crystal, and any on an element, but not those behind its hull of competing phases."]}}